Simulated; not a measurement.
{"formula": "CrRhAs", "space_group": "P-62m", "property": "orbital make-up of the electronic states", "method": {"name": "r²SCAN, with Löwdin's projections of the states", "program": "our DFT code", "known_error": "In our tests on 61 crystals, our DFT code and VASP agreed within 0.05 eV on a centre and 1 point on a share nine times in ten, but another choice of orbitals often changes a share by 10 to 60% of itself, and typically moves a centre by 0.1 eV, or by 0.3 for an early metal's d and 0.7 for a metal's p."}, "notes": ["Our DFT code projects the states on free atoms' orbitals, made orthogonal by Löwdin's method, and our own script averages over energy, so counts and shares are approximate.", "A shell's centre is the mean energy of the middle 80% of its filled states, over all its element's atoms, and its marks are the means around their 10% and 90% points. Its count includes its share of the bonds, so a formally empty shell has one too.", "Energies are from the Fermi level, and states are counted down to −12 eV, or −17 for Cr 3d, As 4s and As 4p. A shell may have gaps between its marks, so its centre is a mean and needn't be a level. Weight in a distant band can pull a mark far out, and the centre too.", "Densities of states are of both spins, and are converged to about 5%, except beside narrow peaks and in dips. Those at the Fermi level are averaged over about 0.1 eV, so beside a steep edge they take in its tail.", "The rest of the states lies in shells that aren't named, such as most elements' outer s, or in no orbital, as between the atoms. Most metals' empty p shells aren't projected on, so their neighbours' counts and shares take in part of that weight.", "The remaining notes are on the crystal's structure and ground state.", "r²SCAN can give a metal moments that are too large, or that the real one lacks, and can choose the wrong order.", "r²SCAN's large moments on Cr made several metals' volumes over 5% too large in our tests."], "caution": "The crystal's structure or ground state is in some doubt; see the notes after the results.", "values": {"filled_shells": {"Cr 3d": {"electrons_per_atom": 5.0, "centre_eV": -1.92, "lower_mark_eV": -4.6, "upper_mark_eV": -0.6}, "Rh 4d": {"electrons_per_atom": 8.3, "centre_eV": -3.05, "lower_mark_eV": -5.6, "upper_mark_eV": -1.1}, "As 4s": {"electrons_per_atom": 1.5, "centre_eV": -12.54, "lower_mark_eV": -13.3, "upper_mark_eV": -8.1}, "As 4p": {"electrons_per_atom": 3.7, "centre_eV": -4.87, "lower_mark_eV": -6.7, "upper_mark_eV": -1.5}}, "states_at_the_fermi_level_per_eV_per_atom": 0.35, "mean_states_per_eV_per_atom_in_ranges_from_the_fermi_level": {"−1.5 to 0 eV": 0.9, "−0.3 to 0 eV": 0.52, "0 to 0.3 eV": 0.31, "0 to 1.5 eV": 0.48}, "shares_at_the_fermi_level_percent": {"Cr 3d": 40, "Rh 4d": 36, "As 4p": 17, "As 4s": 3, "the rest": 5}, "states_at_the_fermi_level_per_eV_per_atom_of_its_element": {"Cr 3d": 0.42, "Rh 4d": 0.37, "As 4s": 0.028, "As 4p": 0.18}}, "structure": {"cell": {"a": 6.438, "c": 3.747}, "sites": [["Cr", "3f", 0.4086, 0, 0], ["Rh", "3g", 0.7448, 0, 0.5], ["As", "1a", 0, 0, 0], ["As", "2d", "1/3", "2/3", 0.5]], "relaxed_in": "r²SCAN", "starting_structure": "a measured one from the Crystallography Open Database"}, "ground_state": {"method": "r²SCAN", "program": "our DFT code", "energy_above_hull_meV_per_atom": 0, "magnetic_order": "antiferromagnetic"}, "notes_on_the_results": {"notes": ["Within 1.5 eV of the Fermi level the density of states, per eV and atom and averaged over about 0.1 eV, is highest (1.42) at the lower end of that range. Within 1.5 eV of the Fermi level it is lowest (0.28) at +0.10 eV.", "The remaining notes are on the crystal's structure and ground state.", "Learned potentials relaxed some other structures of this formula and put them higher, and DFT didn't calculate them, so one may still be lower.", "A non-collinear magnetic order, of which none was calculated, is likely to be lower.", "In its magnetic order, a distortion strains the crystal by up to 0.3% and shifts atoms by up to 0.04 Å, which is averaged out in the structure that is given."]}, "run_times": {"this_property": ["Our DFT code, r²SCAN single point with density of states (18 atoms, 240 k-points, 1,080-point k-mesh for the density of states, spin-polarised): 2.5 min on 16 vCPUs (AMD EPYC)."]}}